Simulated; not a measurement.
{"formula": "SrV4O9", "space_group": "P4/n", "property": "relaxed structure and formation energy", "method": {"name": "r²SCAN+U (U = 1 eV on V)", "program": "dft", "known_error": "On oxides and halides with a U in our tests, it missed measured formation enthalpies by 0.03 eV per atom and volumes by 1% on average. Its competing phases and elements may have used one too. Put on one zero, their energies agreed within 0.13 meV per atom in nine of ten, but about one magnetic run in fifty ended in another state."}, "notes": ["A learned potential took the relaxation's first steps, and DFT finished it. No distortion of lower symmetry was looked for, except any that an order of spins or orbitals brings, so the crystal may be unstable against one.", "The hull is built from a list of measured and predicted phases of these elements, in the same method. Most of those were relaxed by a learned potential and then loosely by DFT, which in a few left the potential's cell as it was.", "The energies of the metals with a U, and of O₂, F₂ and Cl₂, each have a shift that is fitted to measured formation enthalpies.", "A label such as O1 counts that element's sites, in the structure's order.", "The formation energy is relative to fcc Sr (ferromagnetic in r²SCAN, unlike the real metal; the moments lower that metal by about 8 meV per Sr atom), V's fitted energy and O₂'s fitted energy.", "In our tests on six oxides and oxyhalides of Ti or V with one d electron, the gap in r²SCAN with a U was 0.1 to 0.7 eV too narrow in three, but about 0.8 too wide in the three whose measured gaps are only 0.1 to 0.2 eV.", "r²SCAN+U can choose the wrong magnetic order, or give one to a crystal that really has none.", "A U can give moments to a compound with one d electron that really has none, as it does the metal SrVO₃, and VO₂, whose ions really pair."], "caution": "Some of these results are doubtful; see the notes after them.", "structure": {"origin_choice": 2, "cell": {"a": 8.352, "c": 5.331}, "sites": [["Sr", "2c", 0.25, 0.25, 0.3546], ["V", "8g", 0.0373, 0.6589, 0.1205], ["O", "2a", 0.25, 0.75, 0], ["O", "8g", 0.0065, 0.6739, 0.4171], ["O", "8g", 0.0421, 0.1426, 0.0314]], "relaxed_in": "r²SCAN+U (U = 1 eV on V)", "before_relaxation": {"source": "a measured one from the Crystallography Open Database", "space_group": "P4/n", "origin_choice": 2, "cell": {"a": 8.379, "c": 5.259}, "sites": [["Sr", "2c", 0.25, 0.25, 0.3492], ["V", "8g", 0.0378, 0.658, 0.1189], ["O", "2a", 0.25, 0.75, 0], ["O", "8g", 0.0096, 0.6724, 0.4195], ["O", "8g", 0.0429, 0.1434, 0.031]]}}, "values": {"formation_energy_eV_per_atom": -2.654, "energy_above_hull_meV_per_atom": 17, "band_gap_eV": 2.34, "gap_is_direct": true, "least_direct_gap_eV": 2.34, "density_g_per_cm3": 3.89, "volume_Å3_per_atom": 13.28, "magnetic_order": "antiferromagnetic", "kind_of_order_is_decided_in_this_method": false, "net_moment_μB_per_formula_unit": 0.0, "dimensions_of_bonding": 3, "is_polar": false, "nearest_neighbours_Å": {"V–O": 1.61, "Sr–O": 2.54}, "neighbours": {"Sr": "8 O (4 at 2.54 and 4 at 2.61 Å) [SrO₈ square antiprism]", "V": "5 O (1 at 1.61 and 4 at 1.95 to 2.04 Å) [VO₅ square pyramid]", "O1": "4 V at 2.04 Å", "O2": "1 V at 1.61 Å and 1 Sr at 2.54 Å", "O3": "3 V (1 at 1.95, 1 at 1.96 and 1 at 1.97 Å) and 1 Sr at 2.61 Å"}, "shortest_distances_of_other_pairs_Å": {"V–V": 3.01, "Sr–V": 3.57}, "lowest_mixture_of_other_formulas": [{"formula": "V5O9", "space_group": "P-1", "share_of_atoms": 0.5, "formation_energy_eV_per_atom": -2.498}, {"formula": "Sr2V3O9", "space_group": "Cc", "share_of_atoms": 0.5, "formation_energy_eV_per_atom": -2.845, "structure_is_from": "the Materials Project"}], "energy_above_that_mixture_meV_per_atom": 17}, "measured": ["Measured at an unlisted temperature: a = 8.379 Å and c = 5.259 Å (Oka et al., Journal of Solid State Chemistry 149, 414, 2000; COD 1521682). The relaxed volume is 0.7% larger. In the measured cell, the relaxed fractional coordinates put every atom within 0.04 Å of its measured place.", "Measured: volume 13.19 Å³/atom (diffraction)."], "notes_on_the_results": {"notes": ["Through its 8 O, Sr shares edges with 4 V, and corners with 8 V. Through its 5 O, V shares edges with 1 Sr and 3 V, and corners with 2 Sr and 3 V (V–O–V 130 to 143°).", "Another structure of this formula, one built by analogy with a form of BaV₄O₉, in space group P2/c, lies 16 meV per atom above the crystal.", "The relaxed crystal is itself among the listed phases, one from the Materials Project, and the Materials Project or the COD lists a sample in its space group.", "The magnetic order is undecided, since the lowest states are too close to rank with confidence.", "Occupations of the d shells' natural orbitals, out of 1 for each spin, with U = 1 eV on V: V, majority 0.99, 0.37, 0.31, 0.29, 0.24 and minority 0.31, 0.25, 0.24, 0.22, 0.08.", "The electrons with a U may settle in several states, and this is the lowest that a search found in this cell.", "The band gap is direct, at Z."]}, "run_times": {"relaxation_and_ground_state": ["The learned potential PET-OMat, first guess at the structure, which DFT may not use (28 atoms): 16 s on 4 vCPUs (Intel Xeon).", "r²SCAN+U single point, 29 runs (spin-polarised): from 6 s (28 atoms, 24 k-points) to 39 s (28 atoms, 112 k-points) on 16 vCPUs, summing to 7.3 min.", "r²SCAN+U single point, 8 runs (28 atoms): from 11 s (24 k-points, light settings) to 30 s (24 k-points, spin-polarised, light settings) on 4 vCPUs, summing to 3.0 min.", "r²SCAN+U single point (28 atoms, 128 k-points, spin-polarised): 4 s on one H100 GPU.", "r²SCAN+U search for the lowest filling of the orbitals, 2 runs (28 atoms, 8 k-points, spin-polarised, light settings): 18 to 81 s each on 4 vCPUs.", "r²SCAN+U relaxation (28 atoms, 24 k-points, spin-polarised, 8 steps): 56 s on 4 vCPUs (Intel Xeon 6975P-C).", "r²SCAN+U relaxation, 2 runs (28 atoms, 24 k-points, spin-polarised, 5 steps): 19 to 20 s each on 16 vCPUs.", "r²SCAN+U single point with band energies (28 atoms, 128 k-points, bands at 78 k-points, spin-polarised): 42 s on 16 vCPUs (AMD EPYC).", "r²SCAN+U single point with band energies (28 atoms, 128 k-points, bands at 48 k-points, spin-polarised): 4 s on one H100 GPU.", "Together these used 2.7 vCPU-hours and 8 s of an H100."]}}